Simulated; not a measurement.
{"material": "amorphous SiO₂/largely crystalline HfO₂ with an oxide layer of 50% Pm and 50% Zr, at 3.6×10¹⁴ cations/cm²", "family": "thinner and thicker dipole layers between amorphous silica and largely crystalline hafnia", "design": {"dopant": "Pm", "codopant": "Zr", "share": 50, "cations": 4}, "added_cations_1e14_per_cm2": {"Pm": 1.81, "Zr": 1.81}, "method": "Learned potentials made this structure. NEP89 quenched the two films, and PET-MAD relaxed them, and then, with every mass set to 25 u, melted the middle of the stack at 5000 K, held it at 3200 K for 4.5 ps, cooled it to 1400 K in 9 ps and then to 100 K, and relaxed it. r²SCAN in our DFT code at 500 eV (PAW, Γ point, dipole correction) then relaxed it for up to 12 steps, towards 0.12 eV/Å. Atoms tagged 0 stayed where the potentials put them, and those tagged 2 moved as one body. The undoped stacks' and crystalline oxides' values were calculated beforehand in our DFT code, with the same PAW files. A threshold shift is the vacuum step of a blank, which is the same stack with a layer of HfO₂, less this stack's. The learned potential is poor for open 4f shells, so it melted La in place of Pm, and only the DFT relaxation tells the two apart. There Pm is trivalent, with its 4f electrons held in the core, so their levels are left out of the gap. The blank's layer has as many cations as this one. What HSE06 adds to the blank is taken from a blank with eight. No cell was tested for whether bonds still join the silica to the hafnia.", "check_against_measurements": "At this dose the method failed its check. With La, Al and Y, mean shifts from the blank were 0.165 V off, where predicting no shift gives 0.166, though the three came out in the measured order. From the stack with no layer, which wasn't the check's zero, they were 0.05 V off. The measured values were interpolated or scaled from other doses, and the other elements and quantities are unchecked at this one. No measured shift was compared for Pm. No measured shift was compared for Zr.", "limits": "There is no silicon channel, gate metal or fixed charge, and the layer was put at the interface by hand. The potentials have no explicit long-range electrostatics. PET-MAD's energies favour large dipoles more than r²SCAN's do, so it probably exaggerates differences between layers. The slab's free faces can set its gap. The melt's height is fixed by an assumed volume for each oxide, which the added thickness mostly repeats.", "note": "This is one small glass. Its step scatters from glass to glass by 0.6 to 1.2 V, depending on the layer, so only the mean of many is a prediction. A state's shares are as our DFT code divides it among the atoms, and another division would give other shares.", "caution": "Some of these results are doubtful; see the notes after them.", "zero_of_the_shifts": "The blank only adds HfO₂ to HfO₂, which should shift nothing, yet its vacuum step lies 0.21 ± 0.05 V from that of the stack with no layer, for an unknown cause. So the zero of these shifts is unsure by about that much, and those from the blank were mostly more negative than the measured ones.", "threshold_shift_of_all_cells_V": {"mean": -0.258, "standard_error": 0.069, "cells": 127, "mean_from_the_stack_with_no_layer": -0.045}, "r2SCAN": {"vacuum_step_hafnia_less_silica_eV": -1.054, "slab_gap_eV": 4.366, "highest_filled_state_shares": {"O": 0.95, "Si": 0.0, "Hf": 0.05, "Zr": 0.0, "Pm": 0.0}, "lowest_empty_state_shares": {"O": 0.4, "Si": 0.0, "Hf": 0.6, "Zr": 0.0, "Pm": 0.0}, "threshold_shift_V": -0.175, "largest_force_left_eV_per_angstrom": 0.089, "dopants": {"Pm": {"effective_coordination_number": 5.34, "oxygen_bond_angstrom": 2.332, "share_of_its_oxygens_on_Si": 0.69, "share_of_its_oxygens_on_Hf": 0.62}, "Zr": {"effective_coordination_number": 4.59, "oxygen_bond_angstrom": 2.0, "share_of_its_oxygens_on_Si": 0.56, "share_of_its_oxygens_on_Hf": 0.33}}, "Si_O_Si_bridges": 39, "oxygens_on_one_Si": 18, "O_O_bonds": 0}, "structure_from_the_learned_potentials": {"cell_angstrom": [10.5, 10.5, 28.0], "elements": "O Si Si O O O Si O O O O Si O Si Si O Si Si O O O Si Si O O O O O O O O O Si O O O Si Si O O O Si O O O O Si O Si O Si O O O O Si O O Si Si O O Si Si O O Si O Si O O O Hf O O Hf O O Hf O O O Hf Hf Hf O O Hf O O Hf O O Hf O O O Hf O O O O O O Hf Hf O O O O O O O O O O O Hf Hf O O O O O O Hf Hf O O Hf O O Hf Hf Hf O O O O Hf O Hf Hf Hf O O Zr O O O O O Pm Pm Zr", "tags": "11011110011110101111101110110111100101000000001100000110011111001001000012212211222112212211122211111112211121121222122111212212221122222111122111111111111", "positions_angstrom": [[1.627, 2.55, 9.63], [1.756, 8.114, 9.47], [0.545, 3.571, 8.896], [0.757, 2.292, 12.161], [0.25, 4.32, 10.346], [6.065, 0.932, 14.095], [6.137, 9.703, 14.178], [4.433, 6.752, 5.309], [5.133, 9.379, 5.805], [9.753, 1.074, 10.377], [4.826, 5.475, 9.531], [9.434, 7.644, 10.757], [3.995, 2.426, 14.969], [8.955, 9.348, 6.946], [5.681, 7.986, 11.538], [5.259, 4.156, 5.365], [10.247, 1.036, 11.913], [6.8, 5.04, 11.712], [2.031, 8.332, 12.995], [4.9, 0.972, 10.411], [6.697, 6.687, 11.529], [8.358, 6.497, 8.199], [2.204, 9.603, 11.957], [8.772, 9.085, 10.452], [2.709, 3.952, 11.728], [4.256, 7.725, 7.746], [8.807, 6.544, 9.745], [0.476, 7.71, 10.316], [6.817, 6.023, 8.123], [9.268, 2.565, 15.361], [0.602, 10.117, 12.068], [6.086, 9.081, 12.682], [5.77, 10.456, 9.55], [9.848, 2.943, 7.922], [9.446, 10.3, 8.16], [4.267, 7.255, 11.953], [4.066, 5.213, 5.743], [1.374, 3.327, 11.078], [5.896, 3.523, 7.775], [5.955, 1.586, 5.85], [10.474, 4.151, 5.632], [6.244, 3.152, 6.229], [1.408, 8.662, 7.983], [2.59, 8.597, 5.742], [10.284, 9.016, 6.02], [8.441, 7.936, 7.52], [5.519, 1.972, 15.254], [9.011, 1.063, 12.906], [6.064, 0.06, 6.463], [7.864, 3.404, 6.043], [1.165, 8.214, 6.45], [2.559, 4.74, 5.296], [1.379, 4.453, 7.799], [7.309, 0.477, 9.634], [10.241, 5.078, 14.965], [1.242, 4.994, 6.247], [0.971, 6.608, 6.278], [2.574, 6.709, 9.392], [1.302, 4.843, 15.325], [8.821, 10.482, 9.64], [5.662, 8.887, 10.153], [6.979, 4.34, 10.205], [9.262, 3.897, 6.707], [3.867, 6.323, 8.536], [2.512, 9.211, 10.404], [5.434, 0.229, 7.963], [4.122, 8.143, 6.148], [9.419, 7.413, 12.347], [6.134, 4.733, 8.837], [9.126, 5.378, 7.349], [7.634, 10.082, 6.306], [3.843, 5.244, 7.342], [8.453, 4.256, 14.81], [5.567, 7.721, 20.888], [5.566, 10.445, 20.694], [3.226, 2.403, 16.982], [9.066, 7.721, 20.886], [7.318, 5.235, 22.649], [0.545, 7.563, 17.278], [6.444, 3.3, 15.169], [9.069, 10.444, 20.695], [0.316, 2.794, 22.699], [9.066, 3.942, 22.276], [8.809, 5.604, 18.312], [2.36, 5.157, 18.573], [3.816, 5.236, 22.649], [9.064, 2.47, 20.886], [3.748, 5.497, 12.725], [3.816, 8.044, 22.701], [7.316, 2.793, 22.704], [0.091, 2.302, 17.291], [1.861, 3.284, 18.286], [0.219, 9.144, 18.562], [9.068, 9.191, 22.278], [0.317, 8.043, 22.701], [0.317, 10.486, 22.652], [1.868, 0.901, 16.974], [5.534, 5.086, 16.124], [7.146, 6.46, 19.075], [5.342, 4.404, 12.196], [7.572, 5.172, 16.44], [9.129, 7.217, 17.266], [7.607, 9.52, 14.802], [0.315, 5.236, 22.649], [2.067, 3.941, 22.276], [8.906, 10.186, 18.635], [3.822, 6.502, 19.083], [4.298, 9.286, 18.601], [7.316, 10.484, 22.652], [4.124, 4.259, 17.311], [5.369, 1.395, 16.78], [9.068, 5.195, 20.692], [5.227, 6.936, 16.776], [2.067, 10.444, 20.694], [5.567, 5.195, 20.693], [5.567, 2.47, 20.889], [7.405, 1.145, 19.093], [5.567, 3.942, 22.276], [7.316, 6.606, 21.176], [2.315, 8.602, 17.228], [2.23, 5.395, 14.106], [9.558, 3.827, 17.878], [2.067, 2.47, 20.887], [9.227, 0.658, 16.964], [3.817, 2.794, 22.702], [3.816, 1.355, 21.177], [5.523, 7.661, 18.553], [7.317, 8.043, 22.703], [2.066, 5.195, 20.693], [2.067, 9.191, 22.277], [0.479, 6.198, 18.906], [3.742, 1.282, 18.884], [0.316, 6.605, 21.175], [5.567, 9.192, 22.278], [0.315, 1.355, 21.176], [2.066, 7.722, 20.885], [3.816, 10.485, 22.652], [1.766, 5.773, 16.68], [4.764, 5.781, 14.454], [2.136, 10.148, 18.51], [0.191, 1.16, 19.036], [7.316, 1.356, 21.178], [3.816, 6.606, 21.175], [5.628, 0.336, 18.549], [4.898, 9.293, 15.066], [6.974, 9.231, 18.336], [0.108, 8.416, 13.641], [0.744, 7.599, 15.262], [7.845, 4.641, 12.897], [1.518, 3.296, 15.824], [10.471, 10.077, 14.689], [3.164, 0.185, 12.57], [4.378, 1.984, 12.21], [3.295, 7.799, 15.262], [8.878, 0.588, 14.872]]}, "structure_after_r2SCAN": {"cell_angstrom": [10.5, 10.5, 28.0], "elements": "O Si Si O O O Si O O O O Si O Si Si O Si Si O O O Si Si O O O O O O O O O Si O O O Si Si O O O Si O O O O Si O Si O Si O O O O Si O O Si Si O O Si Si O O Si O Si O O O Hf O O Hf O O Hf O O O Hf Hf Hf O O Hf O O Hf O O Hf O O O Hf O O O O O O Hf Hf O O O O O O O O O O O Hf Hf O O O O O O Hf Hf O O Hf O O Hf Hf Hf O O O O Hf O Hf Hf Hf O O Zr O O O O O Pm Pm Zr", "tags": "11011110011110101111101110110111100101000000001100000110011111001001000012212211222112212211122211111112211121121222122111212212221122222111122111111111111", "positions_angstrom": [[1.572, 2.557, 9.698], [1.758, 8.168, 9.486], [0.545, 3.571, 8.896], [0.51, 2.465, 12.193], [0.21, 4.392, 10.293], [5.711, 1.2, 13.822], [5.75, 9.973, 14.068], [4.433, 6.752, 5.309], [5.133, 9.379, 5.805], [9.703, 1.17, 10.309], [4.812, 5.459, 9.522], [9.419, 7.686, 10.731], [3.82, 2.846, 14.719], [8.955, 9.348, 6.946], [5.586, 8.086, 11.496], [5.259, 4.156, 5.365], [10.083, 1.169, 11.872], [6.701, 5.151, 11.675], [2.047, 8.634, 12.975], [4.915, 1.085, 10.363], [6.609, 6.792, 11.485], [8.358, 6.497, 8.199], [2.13, 9.868, 11.891], [8.772, 9.135, 10.433], [2.616, 3.995, 11.72], [4.256, 7.725, 7.746], [8.808, 6.569, 9.738], [0.483, 7.752, 10.352], [6.817, 6.023, 8.123], [9.165, 2.742, 15.12], [0.492, 10.282, 12.039], [5.93, 9.178, 12.663], [5.761, 10.534, 9.545], [9.848, 2.943, 7.922], [9.446, 10.3, 8.16], [4.157, 7.357, 11.817], [4.066, 5.213, 5.743], [1.256, 3.391, 11.107], [5.896, 3.523, 7.775], [5.955, 1.586, 5.85], [10.474, 4.151, 5.632], [6.244, 3.152, 6.229], [1.408, 8.662, 7.983], [2.59, 8.597, 5.742], [10.284, 9.016, 6.02], [8.441, 7.936, 7.52], [5.285, 2.255, 15.031], [8.776, 1.12, 12.768], [6.064, 0.06, 6.463], [7.864, 3.404, 6.043], [1.165, 8.214, 6.45], [2.559, 4.74, 5.296], [1.379, 4.453, 7.799], [7.302, 0.531, 9.599], [10.05, 5.362, 14.845], [1.242, 4.994, 6.247], [0.971, 6.608, 6.278], [2.594, 6.763, 9.413], [1.119, 5.131, 15.138], [8.803, 10.528, 9.616], [5.633, 8.972, 10.117], [6.957, 4.379, 10.218], [9.262, 3.897, 6.707], [3.867, 6.323, 8.536], [2.443, 9.353, 10.37], [5.434, 0.229, 7.963], [4.122, 8.143, 6.148], [9.352, 7.451, 12.316], [6.134, 4.733, 8.837], [9.126, 5.378, 7.349], [7.634, 10.082, 6.306], [3.843, 5.244, 7.342], [8.313, 4.452, 14.746], [5.322, 8.018, 20.652], [5.32, 10.742, 20.459], [2.991, 2.685, 16.724], [8.821, 8.018, 20.651], [7.073, 5.532, 22.413], [0.352, 7.847, 17.099], [6.317, 3.495, 15.071], [8.824, 10.741, 20.459], [0.07, 3.091, 22.463], [8.821, 4.239, 22.04], [8.574, 5.906, 18.07], [2.159, 5.397, 18.373], [3.57, 5.533, 22.414], [8.819, 2.768, 20.651], [3.611, 5.637, 12.616], [3.57, 8.341, 22.466], [7.071, 3.09, 22.469], [-0.128, 2.568, 17.064], [1.63, 3.547, 18.041], [-0.001, 9.445, 18.339], [8.822, 9.488, 22.042], [0.072, 8.34, 22.465], [0.072, 10.783, 22.416], [1.636, 1.181, 16.738], [5.344, 5.322, 15.998], [6.914, 6.769, 18.843], [5.236, 4.531, 12.146], [7.356, 5.448, 16.309], [8.923, 7.529, 17.047], [7.115, 9.902, 14.906], [0.07, 5.533, 22.414], [1.822, 4.238, 22.04], [8.652, 10.438, 18.425], [3.586, 6.795, 18.856], [4.062, 9.58, 18.399], [7.071, 10.781, 22.416], [3.941, 4.495, 17.179], [5.073, 1.608, 16.511], [8.823, 5.492, 20.456], [4.974, 7.187, 16.572], [1.822, 10.741, 20.459], [5.322, 5.492, 20.458], [5.322, 2.767, 20.653], [7.157, 1.434, 18.854], [5.322, 4.239, 22.04], [7.071, 6.903, 20.94], [2.115, 8.876, 17.024], [2.022, 5.695, 13.902], [9.349, 4.14, 17.571], [1.822, 2.767, 20.651], [8.984, 0.94, 16.788], [3.571, 3.091, 22.466], [3.571, 1.652, 20.942], [5.282, 7.953, 18.338], [7.072, 8.34, 22.468], [1.82, 5.492, 20.457], [1.822, 9.488, 22.041], [0.267, 6.476, 18.676], [3.509, 1.572, 18.658], [0.07, 6.902, 20.939], [5.322, 9.489, 22.042], [0.07, 1.652, 20.941], [1.821, 8.019, 20.649], [3.571, 10.782, 22.417], [1.63, 6.025, 16.491], [4.564, 5.984, 14.33], [1.922, 10.433, 18.276], [-0.05, 1.465, 18.816], [7.07, 1.653, 20.942], [3.571, 6.903, 20.94], [5.384, 0.625, 18.321], [4.42, 9.615, 14.824], [6.733, 9.514, 18.138], [0.048, 8.565, 13.485], [0.68, 7.774, 15.1], [7.744, 4.774, 12.849], [1.347, 3.576, 15.585], [10.058, 10.073, 14.631], [2.957, 0.598, 12.384], [4.317, 2.233, 12.025], [3.085, 7.921, 15.141], [8.58, 0.755, 14.751]]}, "notes_on_the_results": {"known_limit": "Where our DFT code holds a lanthanide's 4f shell in the core, it uses pslibrary's PAW files with an added f projector. That projector was set by agreement with VASP, so a repeat in VASP isn't wholly independent. "}, "run_times": ["melt and quench of 2 cells with the learned potential PET-MAD, 64 runs (155 atoms): 2,363 to 4,359 s each on 4 vCPUs (AMD EPYC, Intel Xeon).", "r²SCAN relaxation in our DFT code, 127 runs (155 atoms): 109 to 729 s each on 16 vCPUs (AMD EPYC, Intel Xeon).", "HSE06 single point in our DFT code, 4 runs (155 atoms): 402 to 594 s each on 16 vCPUs (AMD EPYC)."]}